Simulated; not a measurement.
{"formula": "La3Cu3Au", "space_group": "Imm2", "property": "Bader charges", "method": {"name": "r²SCAN, with Bader's analysis of the density", "program": "our DFT code", "known_error": "In our tests on over 100 crystals, our DFT code's and VASP's mean charges of an element differed by 0.01 e in the median, and by about 0.3 e at most, in perchlorates, where our DFT code's match a calculation with all the electrons."}, "notes": ["Sites are numbered by element in the order of the structure's list, and are given only where an element's atoms differ by 0.05 e or more.", "A Bader charge is not an oxidation state: in a salt it's usually smaller, and in an alloy it also counts how the atoms share the space.", "Our own script averages the atoms' charges, and gives any maximum of the density on a bond between two like atoms of a non-metal or metalloid to those atoms.", "Electrons between the atoms, as in an electride, count as an atom's unless the density has a maximum there.", "The values leave out spin–orbit coupling."], "caution": "The crystal's structure or ground state is in some doubt; see the notes after the results.", "structure": {"cell": {"a": 3.914, "b": 4.326, "c": 19.998}, "sites": [["La", "2a", 0, 0, 0], ["La", "2a", 0, 0, 0.3695], ["La", "2b", 0, 0.5, 0.1804], ["Cu", "2a", 0, 0, 0.551], ["Cu", "2a", 0, 0, 0.8243], ["Cu", "2b", 0, 0.5, 0.6146], ["Au", "2b", 0, 0.5, 0.7461]], "relaxed_in": "r²SCAN", "starting_structure": "a calculated one from the Alexandria database"}, "values": {"mean_charges_e": {"La": 1.26, "Cu": -0.85, "Au": -1.24}, "charges_of_unlike_sites_e": {"La1": 1.09, "La2": 1.15, "La3": 1.53, "Cu1": -1.03, "Cu2": -0.85, "Cu3": -0.66}, "mean_basin_volumes_Å3": {"La": 25.5, "Cu": 21.9, "Au": 27.0}}, "ground_state": {"method": "r²SCAN", "program": "our DFT code", "energy_above_hull_meV_per_atom": 51, "magnetic_order": "ferromagnetic", "kind_of_order_is_decided_in_this_method": false}, "notes_on_the_results": {"notes": ["The remaining notes are on the crystal's structure and ground state.", "The magnetic order is undecided, since a rougher run with opposed spins, which are slight within the atomic spheres, ended near or below parallel spins and wasn't followed up. DFT often gives a metal weak moments that the real one lacks, so this one's may not be real."]}, "run_times": {"this_property": ["Our DFT code, r²SCAN single point with Bader charges (7 atoms, 560 k-points, spin-polarised): 49 s on 16 vCPUs (AMD EPYC)."]}}